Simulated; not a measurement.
{"material": "AlN with Mg on 16.7% of the cation sites and Hf on 16.7% of the cation sites, as a (0001) film at +2% biaxial strain", "series": ["AlN with 8 Mg on cation sites and 8 X on cation sites, in a cell of 48 formula units, as a film at +2% strain: the element X changes", "AlN with n Mg on cation sites and n Hf on cation sites, in a cell of 48 formula units, as a film at +2% strain: the number n changes", "AlN with 8 Mg on cation sites and 8 Hf on cation sites, in a cell of 48 formula units, as a film: the strain changes", "AlN with 8 X on cation sites and 8 Hf on cation sites, in a cell of 48 formula units, as a film at +2% strain: the element X changes"], "method": "Plane-wave PAW DFT in our DFT code, with static nuclei, in a neutral periodic cell of 48 formula units, Al32Mg8Hf8N48. Structures were searched with the learned potential PET-MAD, which also proposed the steps, and relaxed on r²SCAN+rVV10's forces at the k-point (¼, ¼, ¼). Values in r²SCAN, PBEsol and LDA are each relaxed again in that functional, on its own lattice, and HSE06's are single points on the r²SCAN+rVV10 structures. Energies, gaps and charges are taken on four k-points that include Γ, after a search for lower electronic states, which also tries spin in the main method, and in the others if the gap is narrow. A gap is between the last filled and the first empty level there, a defect's included. The smooth cutoff is centred at 570 eV, or 510 eV in HSE06. The film is a bulk cell with no surfaces, whose plane is held at this strain from the same composition's stress-free wurtzite phase (positive is tensile). Its height is free. The cations are in one fixed quasi-random arrangement. Coordinations are Hoppe's effective ones, with their weighted bond lengths. The dopants' and vacancies' sites aren't searched again in the reversed state, so it can differ in energy. Uniform reversal is a climbing elastic band on which the columns of atoms along c are held in step. The atoms are otherwise free. A barrier is its top over the starting state. That top wasn't tested for a second unstable direction, so a lower way may lie beside it. The polarisation is half the charge that a reversal moves along c, by Berry phases. Those phases, and the images' and the reversed state's energies, are at (¼, ¼, ¼). The steepest slope is the field along c at which the band's own path would run downhill throughout. Nothing is relaxed in a field, so it only estimates the intrinsic coercive field. Real films switch by nuclei and moving walls, at lower fields. The free path holds no atoms, and its barrier depends on the cell's size. It was searched with PET-MAD, on which its way between the saddles rests. The other methods have only the saddle that is highest in the main one.", "known_errors": ["The checks against measurements give mean differences, for r²SCAN+rVV10 unless another method is named. Our marks were set beforehand. A value's is in brackets, and changes between compositions or stresses have to be within 50% of their size, with 80% going the right way.", "The polarisation, against the remanent one of AlScN, AlBN, AlYN, AlGdN, GaScN and ZnMgO films: 7% off on 15 values (mark 10%); the changes are 37% off; 6 of 6 go the right way. This met our marks.", "The steepest slope of a uniform reversal's energy against its polarisation, in stress-free cells, against alloy films' coercive fields: 4.0 times as large on 9 values (mark 50%). This missed our marks. In clamped AlScN it's 6 times. Films switch by nuclei and moving walls.", "That slope's relative changes, against those of coercive fields: the changes are 39% off; 12 of 14 go the right way. This met our marks.", "Barriers have no measured values. Other dopants weren't checked, nor the effects of vacancies.", "VASP's r²SCAN+rVV10 differs by 1% on 6 barriers (of 228 meV per formula unit on average).", "In undoped crystals, on 24 barriers (of 409 meV per formula unit on average), the differences from the RPA are 3% for r²SCAN+rVV10, 4% for r²SCAN, 8% for PBEsol, 4% for LDA and 2% for HSE06.", "The free path is searched twice, the second time harder, and the lower sound one is kept. ", "Our DFT code warns that the Berry phases' mesh is coarse, but 2×2×4 k-points changed 7 polarisations by 0.2% at most.", "Another quasi-random arrangement of the dopants changed 12 uniform barriers by 4% on average, and 19 meV per formula unit at most."], "starting_state": {"r²SCAN+rVV10": {"a_A": 3.301, "c_A": 4.915, "c_over_a": 1.489, "mean_u": 0.4007, "least_and_most_buckling_of_a_column_A": [0.28, 0.6], "volume_per_cation_site_A3": 23.18, "by_element": {"Al": {"coordination": 3.9, "bond_A": 1.916, "bader_charge_e": 2.49}, "Mg": {"coordination": 4.0, "bond_A": 2.081, "bader_charge_e": 1.7}, "Hf": {"coordination": 4.0, "bond_A": 2.06, "bader_charge_e": 2.34}, "N": {"coordination": 3.8, "bond_A": 1.956, "bader_charge_e": -2.33}}, "mean_stress_in_the_plane_GPa": 5.8}, "gap_eV": {"r²SCAN+rVV10": 2.49, "HSE06": 3.3}}, "uniform_reversal": {"by the layered hexagonal structure": {"motion": "Each buckled layer flattens, and buckles the other way.", "barrier_meV_per_formula_unit": {"r²SCAN+rVV10": 135.0, "r²SCAN": 144.9, "PBEsol": 107.7, "LDA": 102.4, "HSE06": 139.9}, "polarisation_uC_per_cm2": {"r²SCAN+rVV10": 102.9, "r²SCAN": 103.8, "PBEsol": 100.8, "LDA": 101.1}, "steepest_slope_as_a_field_there_and_back_MV_per_cm": {"r²SCAN+rVV10": [15.5, 14.9], "r²SCAN": [16.2, 15.6], "PBEsol": [12.8, 12.3], "LDA": [12.7, 12.1]}, "reversed_state's_energy_meV_per_formula_unit": {"r²SCAN+rVV10": -6.1, "r²SCAN": -5.7, "PBEsol": -6.3, "LDA": -6.7}, "r²SCAN+rVV10": {"anions'_mean_travel_against_the_cations_A": 0.974, "effective_charge_of_an_anion_over_that_travel_e": -3.06, "images": {"charge_switched_uC_per_cm2": [0.0, 8.2, 18.9, 31.6, 47.6, 71.2, 99.4, 131.1, 155.8, 173.5, 186.6, 197.6, 205.9], "energy_meV_per_formula_unit": [0.0, 7.8, 29.5, 57.8, 89.1, 121.1, 134.8, 118.5, 84.7, 51.2, 23.1, 1.7, -6.1], "largest_force_left_eV_per_A": 0.04}}, "top": {"r²SCAN+rVV10": {"a_A": 3.301, "c_A": 4.416, "c_over_a": 1.338, "mean_u": 0.4967, "least_and_most_buckling_of_a_column_A": [0.0, 0.03], "volume_per_cation_site_A3": 20.83, "by_element": {"Al": {"coordination": 3.9, "bond_A": 1.899, "bader_charge_e": 2.52}, "Mg": {"coordination": 4.4, "bond_A": 2.044, "bader_charge_e": 1.7}, "Hf": {"coordination": 4.5, "bond_A": 2.052, "bader_charge_e": 2.32}, "N": {"coordination": 4.0, "bond_A": 1.941, "bader_charge_e": -2.35}}, "mean_stress_in_the_plane_GPa": -14.7}, "gap_eV": {"r²SCAN+rVV10": 1.27, "HSE06": 1.98}}}}, "lowest_free_path_found": {"search": "PET-MAD relaxed 10 paths, towards 1 reversed state. The one that was kept, by its r²SCAN+rVV10 top, began as the route by the layered hexagonal structure, taken by single columns. It has 15 high summits in PET-MAD, of which r²SCAN+rVV10 refined 1.", "barrier_meV_per_formula_unit": {"r²SCAN+rVV10": 53.3, "r²SCAN": 52.4, "PBEsol": 50.4, "LDA": 50.8, "HSE06": 51.8}, "r²SCAN+rVV10": {"barrier_eV_per_cell": 2.56, "barrier_over_the_lowest_uniform_one": 0.39, "columns_at_the_top": {"under a fifth of the way": 16, "on their way": 1, "over four fifths of the way": 7}}, "top": {"r²SCAN+rVV10": {"a_A": 3.301, "c_A": 4.902, "c_over_a": 1.485, "mean_u": 0.4603, "least_and_most_buckling_of_a_column_A": [-0.58, 0.58], "volume_per_cation_site_A3": 23.13, "by_element": {"Al": {"coordination": 3.9, "bond_A": 1.908, "bader_charge_e": 2.5}, "Mg": {"coordination": 4.0, "bond_A": 2.074, "bader_charge_e": 1.7}, "Hf": {"coordination": 4.1, "bond_A": 2.069, "bader_charge_e": 2.35}, "N": {"coordination": 3.8, "bond_A": 1.95, "bader_charge_e": -2.34}}, "mean_stress_in_the_plane_GPa": 3.8}, "gap_eV": {"r²SCAN+rVV10": 2.31, "HSE06": 3.08}}}, "changes": {"from": "AlN with Mg on 16.7% of the cation sites and Hf on 16.7% of the cation sites, as a (0001) film at 0% biaxial strain", "the barrier to uniform reversal by the layered hexagonal structure, in meV per formula unit": {"r²SCAN+rVV10": -119.7, "r²SCAN": -118.5, "PBEsol": -115.0, "LDA": -118.7, "HSE06": -117.7, "methods_agree_on_the_sign": "yes"}, "the barrier on the lowest free path found, in meV per formula unit": {"r²SCAN+rVV10": -11.1, "r²SCAN": -9.6, "PBEsol": -12.6, "LDA": -14.0, "HSE06": -9.2, "methods_agree_on_the_sign": "yes"}, "the polarisation that reverses by the layered hexagonal structure, in μC/cm²": {"r²SCAN+rVV10": -13.5, "r²SCAN": -12.9, "PBEsol": -14.4, "LDA": -15.3, "methods_agree_on_the_sign": "yes"}}, "r²SCAN+rVV10_structure_at_the_top_by_the_layered_hexagonal_structure": {"cell_A": [[9.902, 0.0, 0.0], [0.0, 11.434, 0.0], [0.0, 0.0, 8.831]], "fractional_positions": {"Al": "0.9959 0.0117 0.9759; 0.1637 0.2459 0.9795; 0.9995 0.1634 0.2308; 0.9899 0.0049 0.4758; 0.1614 0.2460 0.4732; 0.9990 0.1683 0.7216; 0.1617 0.4100 0.7228; 0.9957 0.6737 0.2282; 0.1662 0.9335 0.2278; 0.9943 0.4994 0.4792; 0.9907 0.6685 0.7225; 0.1642 0.9323 0.7236; 0.3309 0.1660 0.2351; 0.5015 0.4056 0.2295; 0.5049 0.2434 0.4862; 0.3367 0.4958 0.9671; 0.5067 0.7495 0.9501; 0.5001 0.9240 0.2222; 0.5117 0.7555 0.5014; 0.5017 0.9197 0.7307; 0.8326 0.2422 0.9640; 0.6659 0.1572 0.2311; 0.6698 0.9942 0.4770; 0.8300 0.2418 0.4891; 0.6694 0.1576 0.7228; 0.8329 0.4109 0.7208; 0.6636 0.4993 0.9538; 0.8355 0.9243 0.2109; 0.6697 0.5005 0.4992; 0.8298 0.7585 0.4850; 0.6756 0.6686 0.7292; 0.8351 0.9223 0.7408", "Mg": "0.1662 0.4097 0.2286; 0.3366 0.0017 0.9730; 0.3412 0.0045 0.4786; 0.3270 0.1642 0.7175; 0.5053 0.4132 0.7246; 0.3372 0.6678 0.7267; 0.6658 0.9947 0.9758; 0.8294 0.7587 0.9668", "Hf": "0.0004 0.4965 0.9720; 0.1659 0.7627 0.9664; 0.1617 0.7592 0.4824; 0.5006 0.2473 0.9651; 0.3406 0.6670 0.2202; 0.3348 0.4902 0.4870; 0.8278 0.4066 0.2341; 0.6719 0.6686 0.2218", "N": "0.9984 0.0039 0.2260; 0.1603 0.2392 0.2275; 0.9944 0.1676 0.4765; 0.1498 0.4131 0.4782; 0.9979 0.0062 0.7221; 0.1527 0.2532 0.7217; 0.9973 0.1734 0.9724; 0.1764 0.4120 0.9697; 0.9950 0.5114 0.2247; 0.1589 0.7589 0.2237; 0.9875 0.6621 0.4761; 0.1532 0.9289 0.4707; 0.9955 0.5009 0.7242; 0.1529 0.7585 0.7227; 0.9975 0.6687 0.9715; 0.1538 0.9317 0.9767; 0.3349 0.0012 0.2280; 0.5052 0.2448 0.2272; 0.3333 0.1843 0.4653; 0.5167 0.4094 0.4725; 0.3336 0.9886 0.7214; 0.5118 0.2411 0.7233; 0.3230 0.1726 0.9839; 0.5017 0.4256 0.9771; 0.3441 0.4920 0.2249; 0.5054 0.7613 0.2245; 0.3454 0.6717 0.4724; 0.5121 0.9104 0.4745; 0.3231 0.4934 0.7215; 0.5150 0.7506 0.7238; 0.3423 0.6618 0.9755; 0.4994 0.9037 0.9742; 0.6680 0.9970 0.2325; 0.8315 0.2342 0.2279; 0.6687 0.1616 0.4745; 0.8324 0.4127 0.4794; 0.6697 0.9971 0.7166; 0.8314 0.2484 0.7210; 0.6775 0.1647 0.9755; 0.8212 0.4073 0.9719; 0.6560 0.4924 0.2255; 0.8433 0.7608 0.2315; 0.6704 0.6637 0.4766; 0.8357 0.9177 0.4747; 0.6807 0.5051 0.7237; 0.8339 0.7543 0.7169; 0.6630 0.6593 0.9724; 0.8452 0.9253 0.9730"}}, "run_times": ["one route's r²SCAN+rVV10 relaxations and elastic bands in our DFT code, with starts and steps from PET-MAD (96 atoms): 851 s on 8 vCPUs (AMD EPYC 9755).", "a search for paths with PET-MAD, and its r²SCAN+rVV10 saddles in our DFT code, 2 runs (96 atoms): 3,113 to 7,259 s each on 16 vCPUs (AMD EPYC 9755).", "r²SCAN+rVV10 single points in our DFT code, with a search for lower electronic states and Bader charges (96 atoms): 529 s on 8 vCPUs (AMD EPYC 9755).", "the phases, bands and saddle relaxed again in r²SCAN, in our DFT code, with steps from PET-MAD (96 atoms): 715 s on 8 vCPUs (AMD EPYC 9755).", "r²SCAN single points in our DFT code, with a search for lower electronic states (96 atoms): 237 s on 8 vCPUs (AMD EPYC 9755).", "the phases, bands and saddle relaxed again in PBEsol, in our DFT code, with steps from PET-MAD (96 atoms): 404 s on 8 vCPUs (AMD EPYC 9755).", "PBEsol single points in our DFT code, with a search for lower electronic states (96 atoms): 65 s on 8 vCPUs (AMD EPYC 9755).", "the phases, bands and saddle relaxed again in LDA, in our DFT code, with steps from PET-MAD (96 atoms): 366 s on 8 vCPUs (AMD EPYC 9755).", "LDA single points in our DFT code, with a search for lower electronic states (96 atoms): 48 s on 8 vCPUs (AMD EPYC 9755).", "HSE06 single points in our DFT code, with a search for lower electronic states (96 atoms): 65 s on one H100.", "r²SCAN+rVV10 single points in our DFT code, with a search for lower electronic states and Berry phases (96 atoms): 603 s on 8 vCPUs (AMD EPYC 9755).", "r²SCAN single points in our DFT code, with a search for lower electronic states and Berry phases (96 atoms): 562 s on 8 vCPUs (AMD EPYC 9755).", "PBEsol single points in our DFT code, with a search for lower electronic states and Berry phases (96 atoms): 176 s on 8 vCPUs (AMD EPYC 9755).", "LDA single points in our DFT code, with a search for lower electronic states and Berry phases (96 atoms): 113 s on 8 vCPUs (AMD EPYC 9755)."]}